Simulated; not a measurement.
{"series": "On bare Cr₂O₃(01-12), one Cr atom takes one HCOO after another", "what_changes": "their number", "about": "These values are gathered from the members' own records, and the series may have further members that aren't given here. A pair of members is compared in the methods that have both. The methods disagree on it if two put it in opposite orders, each by more than any stated margin, and it's otherwise too close to tell if one is within that margin. Signs are counted likewise. A percentage is null where the mean size is within the margin. Agreement between methods doesn't show that they're right.", "quantities": [{"quantity": "the energy to take up the last ligand from its acid, in eV", "methods_and_checks": ["A model of a step in thermal atomic layer etching. Materials and reagents are varied systematically, so this pair needn't be a known or workable etch. Each value is the energy of its equation's right side less the left, so a large positive one is a very unfavourable step. What isn't in square brackets is a gas. Each gas is the one written molecule, though some would condense or form dimers, as those of Al and Ga do strongly. Plane-wave PAW DFT, with no zero-point terms. Learned potentials proposed the structures, r²SCAN+rVV10 converged them, and any other method is a single point on those. RPBE has no dispersion term, so can put a state that dispersion binds, as it does a large adsorbed molecule, far too high. This sort missed our check against whether acetylacetone etches oxide powders continuously, a little or not at all, which tests only an order. Over 9 cases, the energy of an atom's whole removal from one flat face in r²SCAN+rVV10 put 7 of 20 like pairs (35%) in the measured order, where the mark was 75% and chance gives 50%. So these energies alone don't tell which oxides an acid etches. No other acid was tested. Split afterwards, 4 of 6 pairs of one valence were right, but only 3 of the other 14. The likely reason is that these energies lack the entropy of the gas that is used up, and so favour a metal that takes more ligands. With two or more ligands on the atom, one search alone can miss a far lower form. "], "members": [{"member": "1", "note": "[surface] + HCOOH → [Cr with 1 HCOO, 1 H].", "r²SCAN+rVV10": -2.68, "HSE06-D3(BJ)": -2.57, "rev-vdW-DF2": -2.19, "RPBE": -1.35, "ωB97M-V": -2.78}, {"member": "2", "note": "[Cr with 1 HCOO, 1 H] + HCOOH → [Cr with 2 HCOO, 2 H]. With 2 HCOO, 1 of the surface's own O has changed site. That state's energy includes this, on which the methods can differ much. By a learned potential, the surface with 2 HCOO on its Cr atom and 2 H on its O atoms is metastable by about 0.4 eV.", "r²SCAN+rVV10": -2.18, "HSE06-D3(BJ)": -2.04, "rev-vdW-DF2": -1.8, "RPBE": -0.91, "ωB97M-V": -2.24}, {"member": "3", "note": "[Cr with 2 HCOO, 2 H] + HCOOH → [Cr with 3 HCOO, 3 H]. With 2 HCOO, 1 of the surface's own O has changed site. That state's energy includes this, on which the methods can differ much. With 3 HCOO, the Cr atom has moved 2.1 Å from its site, and is already partly removed. By a learned potential, the surface with 2 HCOO on its Cr atom and 2 H on its O atoms is metastable by about 0.4 eV. Its own record lists a doubt.", "r²SCAN+rVV10": -2.48, "HSE06-D3(BJ)": -2.35, "rev-vdW-DF2": -2.04, "RPBE": -1.29, "ωB97M-V": -2.57}], "agreement": {"margin": 0.03, "all methods but RPBE": {"on_each_member's_sign": {"agree": 3, "disagree": 0}, "on_each_pair's_order": {"agree": 3, "disagree": 0}}, "all methods": {"on_each_member's_sign": {"agree": 3, "disagree": 0}, "on_each_pair's_order": {"agree": 3, "disagree": 0}}, "HSE06-D3(BJ) against r²SCAN+rVV10": {"on_each_member's_sign": {"agree": 3, "disagree": 0}, "on_each_pair's_order": {"agree": 3, "disagree": 0}, "mean_difference": 0.127, "mean_absolute_difference_as_percent_of_the_mean_size": 5.2, "mean_absolute_difference_in_changes_between_members_as_percent_of_their_mean_size": 6.0}, "rev-vdW-DF2 against r²SCAN+rVV10": {"on_each_member's_sign": {"agree": 3, "disagree": 0}, "on_each_pair's_order": {"agree": 3, "disagree": 0}, "mean_difference": 0.437, "mean_absolute_difference_as_percent_of_the_mean_size": 17.8, "mean_absolute_difference_in_changes_between_members_as_percent_of_their_mean_size": 22.0}, "ωB97M-V against r²SCAN+rVV10": {"on_each_member's_sign": {"agree": 3, "disagree": 0}, "on_each_pair's_order": {"agree": 3, "disagree": 0}, "mean_difference": -0.0833, "mean_absolute_difference_as_percent_of_the_mean_size": 3.4, "mean_absolute_difference_in_changes_between_members_as_percent_of_their_mean_size": 8.0}, "RPBE against r²SCAN+rVV10": {"on_each_member's_sign": {"agree": 3, "disagree": 0}, "on_each_pair's_order": {"agree": 3, "disagree": 0}, "mean_difference": 1.26, "mean_absolute_difference_as_percent_of_the_mean_size": 51.6, "mean_absolute_difference_in_changes_between_members_as_percent_of_their_mean_size": 28.0}}}]}